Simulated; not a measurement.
{"material": "amorphous SiO₂/largely crystalline HfO₂ with an oxide layer of 75% B and 25% Ba", "family": "dipole layers between amorphous silica and largely crystalline hafnia", "design": {"dopant": "B", "codopant": "Ba", "share": 25}, "added_cations_1e14_per_cm2": {"B": 5.44, "Ba": 1.81}, "method": "Learned potentials made this structure. NEP89 quenched the two films, and PET-MAD relaxed them, and then, with every mass set to 25 u, melted the middle of the stack at 5000 K, held it at 3200 K for 4.5 ps, cooled it to 1400 K in 9 ps and then to 100 K, and relaxed it. r²SCAN at 500 eV (PAW, Γ point, dipole correction) then relaxed it for up to 12 steps, towards 0.12 eV/Å. Atoms tagged 0 stayed where the potentials put them, and those tagged 2 moved as one body. The undoped stacks' and crystalline oxides' values were calculated beforehand in the DFT code, with the same PAW files. A threshold shift is the vacuum step of a blank, which is the same stack with a layer of HfO₂, less this stack's.", "check_against_measurements": "This method missed its check: for six elements, differences between mean shifts were 0.32 V off, where 0.25 was allowed and predicting no change gives 0.44. That supports a large change's direction, and not its size. The other quantities are unchecked. No measured shift was compared for B. No measured shift was compared for Ba.", "limits": "There is no silicon channel, gate metal or fixed charge, and the layer was put at the interface by hand. The potentials have no explicit long-range electrostatics. PET-MAD's energies favour large dipoles more than r²SCAN's do, so it probably exaggerates differences between layers. The slab's free faces can set its gap. The melt's height is fixed by an assumed volume for each oxide, which the added thickness mostly repeats.", "note": "This is one small glass. Its step scatters from glass to glass by 0.6 to 1.2 V, depending on the layer, so only the mean of many is a prediction. A state's shares are as the DFT code divides it among the atoms, and another division would give other shares.", "zero_of_the_shifts": "The blank only adds HfO₂ to HfO₂, which should shift nothing, yet its vacuum step lies 0.26 ± 0.05 V from that of the stack with no layer, for an unknown cause. So the zero of these shifts is unsure by about that much, and those from the blank were mostly more negative than the measured ones.", "threshold_shift_of_all_cells_V": {"mean": -0.662, "standard_error": 0.083, "cells": 128, "mean_from_the_stack_with_no_layer": -0.397}, "r2SCAN": {"vacuum_step_hafnia_less_silica_eV": -1.042, "slab_gap_eV": 4.254, "highest_filled_state_shares": {"Si": 0.0, "O": 0.95, "Hf": 0.05, "B": 0.0, "Ba": 0.0}, "lowest_empty_state_shares": {"Si": 0.0, "O": 0.39, "Hf": 0.6, "B": 0.01, "Ba": 0.0}, "threshold_shift_V": -0.486, "largest_force_left_eV_per_angstrom": 0.116, "dopants": {"B": {"effective_coordination_number": 2.91, "oxygen_bond_angstrom": 1.371, "share_of_its_oxygens_on_Si": 0.25, "share_of_its_oxygens_on_Hf": 0.75}, "Ba": {"effective_coordination_number": 4.75, "oxygen_bond_angstrom": 2.671, "share_of_its_oxygens_on_Si": 0.36, "share_of_its_oxygens_on_Hf": 0.64}}, "Si_O_Si_bridges": 45, "oxygens_on_one_Si": 6, "O_O_bonds": 0}, "structure_from_the_learned_potentials": {"cell_angstrom": [10.5, 10.5, 29.0], "elements": "Si O O O O O O O O O Si O Si O O Si Si Si O O O O Si O O O O O Si O O Si O O O Si Si O O O O O O O O Si O Si O O Si Si Si O Si Si Si Si O O Si O O Si O O O Si O O Si O O O Hf Hf Hf O O Hf Hf O O O O Hf O O O Hf O O Hf O O O Hf O O Hf Hf Hf O Hf O O O O Hf O Hf O O O Hf Hf O O O O Hf O Hf O Hf O O O O Hf O O O O O O O Hf O O O O Hf Hf O B O O O B B O Ba O B B O O Ba O B O O", "tags": "1011111110001011000010010010010011111100010010001011111110001100110001112112111111112222111212121212212112212222211121222121221212221121112112221111111111111111111", "positions_angstrom": [[6.958, 4.273, 11.464], [1.604, 3.578, 8.646], [9.066, 1.646, 9.539], [1.576, 2.466, 10.757], [7.993, 5.426, 11.828], [8.197, 9.778, 9.947], [7.036, 10.493, 12.346], [6.3, 4.546, 9.98], [5.68, 9.263, 10.523], [5.848, 6.997, 9.009], [1.526, 3.075, 7.113], [8.261, 9.441, 5.382], [9.192, 2.467, 10.9], [1.726, 1.472, 7.048], [10.098, 6.822, 11.772], [1.827, 8.433, 13.517], [8.939, 3.014, 6.028], [4.393, 4.19, 7.055], [9.164, 0.213, 7.505], [5.529, 4.785, 5.997], [4.209, 0.914, 10.502], [5.599, 0.946, 6.211], [9.341, 0.075, 5.888], [0.738, 9.529, 13.231], [7.541, 5.536, 7.566], [2.897, 3.779, 6.45], [3.835, 3.104, 11.865], [0.413, 10.182, 5.626], [8.28, 0.438, 8.826], [2.029, 7.359, 12.308], [4.138, 5.215, 8.288], [7.196, 8.347, 6.014], [9.957, 3.823, 10.449], [7.694, 8.036, 11.784], [0.94, 10.395, 10.308], [1.115, 1.064, 11.412], [1.611, 9.162, 9.471], [5.862, 4.353, 12.632], [1.435, 9.415, 7.866], [3.192, 10.084, 5.978], [8.231, 4.339, 5.325], [10.089, 1.518, 11.955], [5.116, 2.912, 7.751], [6.744, 0.899, 8.54], [8.498, 6.798, 9.656], [7.1, 5.345, 6.007], [7.702, 2.66, 7.052], [7.386, 6.855, 8.51], [3.131, 9.046, 10.017], [7.171, 6.848, 5.327], [1.057, 3.846, 10.129], [5.083, 5.607, 9.579], [3.834, 1.515, 11.966], [7.757, 2.852, 11.519], [4.425, 9.972, 9.802], [8.589, 6.787, 11.274], [7.167, 9.393, 11.129], [1.708, 10.411, 6.609], [7.702, 8.119, 7.544], [9.097, 1.572, 5.236], [4.265, 4.618, 12.323], [0.42, 9.103, 16.495], [4.488, 10.1, 8.206], [6.295, 1.896, 7.349], [1.003, 7.713, 9.815], [2.378, 0.917, 12.439], [5.653, 8.899, 6.032], [4.717, 10.113, 6.597], [10.487, 3.394, 6.539], [1.533, 5.27, 10.711], [1.082, 6.774, 11.145], [4.251, 5.637, 10.975], [4.656, 5.98, 23.763], [1.214, 5.802, 20.038], [5.059, 2.863, 18.498], [6.095, 9.483, 22.237], [10.382, 2.679, 18.159], [8.355, 0.258, 17.629], [5.72, 9.341, 13.936], [7.642, 0.857, 19.707], [10.461, 6.0, 18.52], [0.89, 9.571, 19.989], [6.359, 2.745, 20.174], [6.449, 5.993, 20.016], [2.215, 5.982, 23.712], [0.845, 2.482, 22.231], [9.907, 9.481, 23.763], [4.98, 0.732, 21.945], [3.95, 4.549, 18.495], [5.265, 9.594, 18.358], [9.61, 2.494, 16.346], [10.229, 7.732, 21.949], [10.16, 9.555, 18.386], [4.982, 7.73, 21.95], [1.096, 6.887, 17.087], [10.231, 4.232, 21.947], [6.778, 7.804, 15.66], [2.215, 2.482, 23.705], [6.538, 8.061, 17.724], [8.761, 4.23, 23.34], [6.098, 2.481, 22.242], [7.695, 4.393, 19.64], [9.907, 5.981, 23.763], [7.698, 7.65, 19.634], [6.16, 9.235, 20.08], [4.981, 4.23, 21.949], [2.256, 0.729, 21.75], [3.471, 2.244, 19.588], [0.846, 5.982, 22.237], [2.215, 9.485, 23.71], [3.508, 4.229, 23.337], [7.466, 2.484, 23.719], [7.509, 4.227, 21.756], [3.361, 9.025, 13.75], [2.396, 4.124, 19.656], [8.02, 3.716, 16.253], [7.508, 0.737, 21.756], [1.025, 2.527, 20.067], [7.508, 7.731, 21.755], [4.656, 9.48, 23.761], [3.509, 0.73, 23.335], [6.953, 2.115, 15.574], [6.095, 5.98, 22.239], [6.728, 3.852, 17.877], [3.51, 7.73, 23.338], [7.465, 9.485, 23.71], [3.393, 9.905, 18.648], [2.258, 4.233, 21.751], [8.678, 9.607, 19.833], [8.76, 7.731, 23.339], [9.909, 2.48, 23.76], [10.229, 0.731, 21.945], [7.06, 5.756, 15.908], [1.206, 4.186, 17.982], [4.656, 2.479, 23.764], [0.765, 0.853, 18.083], [9.139, 4.53, 17.924], [2.167, 0.648, 19.612], [7.466, 5.982, 23.712], [8.839, 2.427, 19.458], [8.048, 9.404, 15.712], [2.258, 7.731, 21.755], [0.846, 9.482, 22.235], [8.761, 0.731, 23.34], [3.508, 5.11, 13.599], [0.978, 7.911, 16.165], [5.906, 0.897, 18.743], [8.052, 7.059, 14.282], [4.757, 7.832, 15.356], [5.918, 1.486, 16.173], [5.874, 10.454, 13.094], [8.96, 5.994, 19.987], [3.237, 5.542, 15.934], [4.796, 2.063, 16.633], [7.584, 10.275, 16.622], [4.512, 8.73, 14.338], [8.68, 4.681, 14.62], [4.928, 0.917, 13.042], [9.808, 0.463, 14.501], [6.168, 0.073, 16.476], [7.986, 5.819, 14.799], [1.545, 7.609, 14.933], [9.311, 7.709, 18.246]]}, "structure_after_r2SCAN": {"cell_angstrom": [10.5, 10.5, 29.0], "elements": "Si O O O O O O O O O Si O Si O O Si Si Si O O O O Si O O O O O Si O O Si O O O Si Si O O O O O O O O Si O Si O O Si Si Si O Si Si Si Si O O Si O O Si O O O Si O O Si O O O Hf Hf Hf O O Hf Hf O O O O Hf O O O Hf O O Hf O O O Hf O O Hf Hf Hf O Hf O O O O Hf O Hf O O O Hf Hf O O O O Hf O Hf O Hf O O O O Hf O O O O O O O Hf O O O O Hf Hf O B O O O B B O Ba O B B O O Ba O B O O", "tags": "1011111110001011000010010010010011111100010010001011111110001100110001112112111111112222111212121212212112212222211121222121221212221121112112221111111111111111111", "positions_angstrom": [[6.917, 4.29, 11.477], [1.604, 3.578, 8.646], [9.039, 1.672, 9.519], [1.526, 2.559, 10.824], [7.966, 5.43, 11.835], [8.188, 9.794, 9.965], [7.013, 10.461, 12.387], [6.266, 4.551, 9.99], [5.644, 9.301, 10.536], [5.848, 6.997, 9.009], [1.526, 3.075, 7.113], [8.261, 9.441, 5.382], [9.156, 2.513, 10.866], [1.726, 1.472, 7.048], [10.049, 6.846, 11.793], [1.636, 8.582, 13.441], [8.939, 3.014, 6.028], [4.393, 4.19, 7.055], [9.164, 0.213, 7.505], [5.529, 4.785, 5.997], [4.176, 0.957, 10.452], [5.599, 0.946, 6.211], [9.341, 0.075, 5.888], [0.584, 9.694, 13.055], [7.541, 5.536, 7.566], [2.897, 3.779, 6.45], [3.852, 3.139, 11.825], [0.413, 10.182, 5.626], [8.28, 0.438, 8.826], [1.942, 7.455, 12.298], [4.138, 5.215, 8.288], [7.196, 8.347, 6.014], [9.91, 3.869, 10.393], [7.623, 8.018, 11.748], [0.939, 10.502, 10.256], [1.075, 1.118, 11.427], [1.579, 9.221, 9.476], [5.825, 4.412, 12.646], [1.435, 9.415, 7.866], [3.192, 10.084, 5.978], [8.231, 4.339, 5.325], [10.038, 1.574, 11.932], [5.116, 2.912, 7.751], [6.744, 0.899, 8.54], [8.499, 6.784, 9.65], [7.1, 5.345, 6.007], [7.702, 2.66, 7.052], [7.386, 6.855, 8.51], [3.097, 9.077, 10.028], [7.171, 6.848, 5.327], [1.018, 3.897, 10.11], [5.07, 5.621, 9.577], [3.816, 1.555, 11.919], [7.72, 2.871, 11.508], [4.394, 9.996, 9.796], [8.551, 6.786, 11.27], [7.137, 9.4, 11.126], [1.708, 10.411, 6.609], [7.702, 8.119, 7.544], [9.097, 1.572, 5.236], [4.232, 4.658, 12.303], [0.036, 9.213, 16.382], [4.488, 10.1, 8.206], [6.295, 1.896, 7.349], [0.92, 7.8, 9.834], [2.369, 0.972, 12.411], [5.653, 8.899, 6.032], [4.717, 10.113, 6.597], [10.487, 3.394, 6.539], [1.48, 5.342, 10.666], [1.018, 6.832, 11.136], [4.225, 5.68, 10.962], [4.177, 6.091, 23.622], [0.746, 5.909, 19.89], [4.597, 2.96, 18.335], [5.616, 9.594, 22.096], [9.918, 2.775, 18.055], [7.885, 0.389, 17.536], [5.532, 9.281, 13.811], [7.157, 0.956, 19.572], [10.008, 6.089, 18.364], [0.431, 9.683, 19.852], [5.868, 2.858, 20.024], [5.988, 6.107, 19.871], [1.735, 6.093, 23.571], [0.365, 2.593, 22.09], [9.428, 9.593, 23.622], [4.501, 0.844, 21.804], [3.491, 4.65, 18.353], [4.815, 9.69, 18.208], [9.174, 2.544, 16.233], [9.75, 7.843, 21.808], [9.699, 9.681, 18.257], [4.502, 7.842, 21.809], [0.664, 6.967, 16.927], [9.751, 4.344, 21.806], [6.504, 7.872, 15.584], [1.735, 2.594, 23.564], [6.167, 8.174, 17.608], [8.281, 4.342, 23.199], [5.618, 2.593, 22.101], [7.222, 4.502, 19.5], [9.428, 6.093, 23.622], [7.263, 7.765, 19.502], [5.698, 9.359, 19.934], [4.501, 4.342, 21.808], [1.777, 0.841, 21.609], [3.003, 2.351, 19.427], [0.366, 6.094, 22.096], [1.735, 9.597, 23.569], [3.029, 4.341, 23.197], [6.986, 2.596, 23.578], [7.029, 4.339, 21.615], [3.146, 9.188, 13.734], [1.934, 4.227, 19.516], [7.607, 3.786, 16.109], [7.029, 0.848, 21.615], [0.559, 2.637, 19.934], [7.028, 7.843, 21.614], [4.176, 9.592, 23.62], [3.029, 0.841, 23.194], [6.516, 2.214, 15.406], [5.615, 6.092, 22.098], [6.278, 3.942, 17.724], [3.03, 7.841, 23.198], [6.986, 9.596, 23.569], [2.953, 10.016, 18.52], [1.779, 4.345, 21.61], [8.225, 9.713, 19.712], [8.28, 7.842, 23.198], [9.429, 2.592, 23.619], [9.75, 0.842, 21.804], [6.781, 5.833, 15.785], [0.756, 4.278, 17.842], [4.176, 2.59, 23.623], [0.326, 0.956, 17.948], [8.694, 4.599, 17.801], [1.71, 0.753, 19.474], [6.986, 6.094, 23.571], [8.368, 2.52, 19.35], [7.68, 9.551, 15.616], [1.778, 7.843, 21.614], [0.366, 9.593, 22.094], [8.281, 0.842, 23.199], [3.419, 5.148, 13.542], [0.605, 8.031, 16.051], [5.426, 0.997, 18.593], [7.95, 7.187, 14.312], [4.476, 7.873, 15.276], [5.481, 1.591, 16.01], [5.794, 10.429, 13.048], [8.499, 6.098, 19.826], [2.789, 5.615, 15.816], [4.355, 2.172, 16.464], [7.152, 10.415, 16.494], [4.285, 8.772, 14.261], [8.478, 4.774, 14.577], [4.905, 0.937, 12.987], [9.505, 0.5, 14.397], [5.737, 0.183, 16.327], [7.815, 5.928, 14.752], [1.254, 7.783, 14.842], [8.893, 7.824, 18.11]]}, "run_times": ["melt and quench of 2 cells with the learned potential PET-MAD, 64 runs (163 atoms): 2,264 to 5,945 s each on 4 vCPUs (AMD EPYC, Intel Xeon).", "r²SCAN relaxation, 128 runs (163 atoms): 100 to 1,123 s each on 16 vCPUs (AMD EPYC, Intel Xeon).", "HSE06 single point, 4 runs (163 atoms): 363 to 443 s each on 16 vCPUs (AMD EPYC)."]}